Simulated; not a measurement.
{"formula": "Y2O2(CO3)", "space_group": "Cmcm", "property": "spin–orbit splittings at the band edges", "method": {"name": "r²SCAN with spin–orbit coupling", "program": "dft", "known_error": "In our tests on 11 semiconductors with no atom heavier than tellurium, r²SCAN's split-off energies were typically 5% under the measured ones (in Carrier and Wei, arXiv:cond-mat/0403409), while its gaps are usually too narrow, and its spin splittings have had only one test against measurement (Sakano et al., arXiv:1205.3005)."}, "notes": ["The bands, and so the gap, were made self-consistent with spin–orbit coupling, with no atom moved.", "The crystal has an inversion, which with time reversal keeps every level twofold, so no band's spins are split.", "Coordinates of k are in the reciprocal axes of the conventional cell.", "The remaining notes are on the crystal's structure and ground state.", "The gap in r²SCAN is typically 20 to 30% too narrow, by our tests."], "caution": "The crystal's structure or ground state is in some doubt; see the notes after the results.", "values": {"r²SCAN_gap_without_the_coupling_eV": 4.83, "r²SCAN_gap_with_the_coupling_eV": 4.83, "valence_top_at": "near k = (0.26, 1, 0)", "conduction_bottom_at": "near k = (0.31, 0.99, 0)", "valence_spin_splitting_meV": 0, "valence_spin_splitting_coefficient_α_eV_Å": 0, "conduction_spin_splitting_meV": 0, "conduction_spin_splitting_coefficient_α_eV_Å": 0}, "structure": {"cell": {"a": 3.766, "b": 6.834, "c": 15.062}, "sites": [["Y", "8f", 0, 0.1654, 0.0933], ["C", "4c", 0, 0.428, 0.25], ["O", "4c", 0, 0.2425, 0.25], ["O", "8f", 0, 0.1633, 0.5576], ["O", "8f", 0, 0.4837, 0.6744]], "relaxed_in": "r²SCAN", "starting_structure": "a calculated one, made by putting other elements into a structure from the Materials Project or the Crystallography Open Database and relaxing it with the learned potential PET-OMat"}, "ground_state": {"method": "r²SCAN", "program": "dft", "energy_above_hull_meV_per_atom": 32, "magnetic_order": "none"}, "notes_on_the_results": {"notes": ["Without the coupling, neither edge is a threefold level that lies clear of the other bands, so no split-off energy is given.", "The remaining notes are on the crystal's structure and ground state.", "The crystal lies 32 meV per atom above another structure of this formula, one built by analogy with a form of La₂CO₅, in space group C2/c."]}, "run_times": {"this_property": ["r²SCAN+SOC single point with band energies (16 atoms, 48 k-points, with a search for the band edges over many further k-points): 11 s on 16 vCPUs (AMD EPYC)."]}}